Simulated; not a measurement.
{"formula": "Ce6O5N", "space_group": "C2/m", "property": "orbital make-up of the electronic states", "method": {"name": "r²SCAN, with Löwdin's projections of the states", "program": "our DFT code", "known_error": "In our tests on 61 crystals, our DFT code and VASP agreed within 0.05 eV on a centre and 1 point on a share nine times in ten, but another choice of orbitals often changes a share by 10 to 60% of itself, and typically moves a centre by 0.1 eV, or by 0.3 for an early metal's d and 0.7 for a metal's p."}, "notes": ["Our DFT code projects the states on free atoms' orbitals, made orthogonal by Löwdin's method, and our own script averages over energy, so counts and shares are approximate.", "A shell's centre is the mean energy of the middle 80% of its filled states, over all its element's atoms, and its marks are the means around their 10% and 90% points. Its count includes its share of the bonds, so a formally empty shell has one too.", "What a shell has below the lowest energy that is counted, as in the 2s bands of N, O and F, is left out, so its count can be short.", "Energies are from the Fermi level, and states are counted down to −12 eV. A shell may have gaps between its marks, so its centre is a mean and needn't be a level. Weight in a distant band can pull a mark far out, and the centre too.", "Densities of states are of both spins, and are converged to about 5%, except beside narrow peaks and in dips. Those at the Fermi level are averaged over about 0.1 eV, so beside a steep edge they take in its tail.", "The rest of the states lies in shells that aren't named, such as most elements' outer s, or in no orbital, as between the atoms. Most metals' empty p shells aren't projected on, so their neighbours' counts and shares take in part of that weight.", "The d shell of Ce is wide enough to take in part of the neighbours' states, so its weight in the filled states and at the Fermi level can be too high.", "These states are calculated without spin–orbit coupling, which would split Ce 4f.", "The remaining notes are on the crystal's structure and ground state.", "r²SCAN leaves the 4f electron of trivalent Ce at the Fermi level, which can make an insulator a metal. A partly filled 4f shell has several states in r²SCAN, and a calculation can end in one that is up to 0.1 eV per atom above the lowest.", "Without a U, r²SCAN can turn an insulating oxide or halide with moments into a metal.", "r²SCAN can give a metal moments that are too large, or that the real one lacks, and can choose the wrong order."], "structure": {"cell": {"a": 6.162, "b": 10.674, "c": 6.156, "beta": 109.51}, "sites": [["Ce", "4i", 0.2514, 0, 0.7474], ["Ce", "8j", 0.2485, 0.3345, 0.7491], ["O", "2a", 0, 0, 0], ["O", "4g", 0, 0.3361, 0], ["O", "4h", 0, 0.1671, 0.5], ["N", "2d", 0, 0.5, 0.5]], "relaxed_in": "r²SCAN", "starting_structure": "a calculated one from the Alexandria database"}, "values": {"filled_shells": {"Ce 5d": {"electrons_per_atom": 1.7, "centre_eV": -3.29, "lower_mark_eV": -6.2, "upper_mark_eV": -0.4}, "Ce 4f": {"electrons_per_atom": 1.2, "centre_eV": -0.73, "lower_mark_eV": -4.0, "upper_mark_eV": -0.2}, "O 2p": {"electrons_per_atom": 4.7, "centre_eV": -5.55, "lower_mark_eV": -6.3, "upper_mark_eV": -4.7}, "N 2p": {"electrons_per_atom": 3.8, "centre_eV": -3.43, "lower_mark_eV": -4.4, "upper_mark_eV": -3.3}}, "states_at_the_fermi_level_per_eV_per_atom": 0.48, "mean_states_per_eV_per_atom_in_ranges_from_the_fermi_level": {"−1.5 to 0 eV": 0.56, "−0.3 to 0 eV": 0.8, "0 to 0.3 eV": 0.71, "0 to 1.5 eV": 3.31}, "shares_at_the_fermi_level_percent": {"Ce 4f": 61, "Ce 5d": 36, "O 2p": 2, "the rest": 2}, "states_at_the_fermi_level_per_eV_per_atom_of_its_element": {"Ce 5d": 0.34, "Ce 4f": 0.58, "O 2p": 0.019, "N 2p": 0.028}}, "ground_state": {"method": "r²SCAN", "program": "our DFT code", "energy_above_hull_meV_per_atom": 0, "magnetic_order": "antiferromagnetic"}, "notes_on_the_results": {"notes": ["Within 1.5 eV of the Fermi level the density of states, per eV and atom and averaged over about 0.1 eV, is highest (5.79) at +1.15 eV. Within 1.5 eV of the Fermi level it is lowest (0.18) at the lower end of that range."]}, "run_times": {"this_property": ["Our DFT code, r²SCAN single point with density of states (12 atoms, 294 k-points, 2,028-point k-mesh for the density of states, spin-polarised): 6.2 min on 16 vCPUs (Intel Xeon)."]}}